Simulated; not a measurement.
{"formula": "RbSr2AtO6", "space_group": "R-3", "property": "spin–orbit splittings at the band edges", "method": {"name": "r²SCAN with spin–orbit coupling", "program": "dft", "known_error": "In our tests on 11 semiconductors with no atom heavier than tellurium, r²SCAN's split-off energies were typically 5% under the measured ones (in Carrier and Wei, arXiv:cond-mat/0403409), while its gaps are usually too narrow, and its spin splittings have had only one test against measurement (Sakano et al., arXiv:1205.3005)."}, "notes": ["The bands, and so the gap, were made self-consistent with spin–orbit coupling, with no atom moved.", "The crystal has an inversion, which with time reversal keeps every level twofold, so no band's spins are split.", "Coordinates of k are in the reciprocal axes of the conventional cell.", "The remaining notes are on the crystal's structure and ground state.", "Nearly all the compounds of At from which the hull is built are copies of like elements' compounds, so a missing competing phase is likelier than usual.", "Spin–orbit coupling, left out unless a result names it, is strong in At. In our r²SCAN tests it raised four astatides' formation energies by 0.2 eV per At atom, lowered KAtF₄'s by as much, and narrowed the astatides' gaps by up to 0.9 eV.", "The gap in r²SCAN is typically 20 to 30% too narrow, by our tests."], "structure": {"cell": {"a": 6.41, "c": 14.934}, "sites": [["Rb", "3a", 0, 0, 0], ["Sr", "6c", 0, 0, 0.2751], ["At", "3b", 0, 0, 0.5], ["O", "18f", 0.0041, 0.2519, 0.4201]], "relaxed_in": "r²SCAN", "starting_structure": "a guess, made by putting other elements into another crystal's structure, with its cell estimated from like compounds, by learned potentials and a fit to DFT's volumes"}, "values": {"r²SCAN_gap_without_the_coupling_eV": 1.85, "r²SCAN_gap_with_the_coupling_eV": 1.89, "valence_top_at": "zone-boundary point k = (0.5, 0, 0.5)", "conduction_bottom_at": "Γ", "valence_spin_splitting_meV": 0, "valence_spin_splitting_coefficient_α_eV_Å": 0, "conduction_spin_splitting_meV": 0, "conduction_spin_splitting_coefficient_α_eV_Å": 0}, "ground_state": {"method": "r²SCAN", "program": "dft", "energy_above_hull_meV_per_atom": 21, "magnetic_order": "none"}, "notes_on_the_results": {"notes": ["Without the coupling, neither edge is a threefold level that lies clear of the other bands, so no split-off energy is given."]}, "run_times": {"this_property": ["r²SCAN+SOC single point with band energies (10 atoms, 4×4×4 k-mesh, with a search for the band edges over many further k-points): 82 s on 16 vCPUs (Intel Xeon)."]}}